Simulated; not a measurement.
{"formula": "NiPtCu", "space_group": "P4/nmm", "property": "relaxed structure and formation energy", "method": {"name": "r²SCAN", "program": "dft", "known_error": "On magnetic metals in our tests, it missed measured formation enthalpies by 0.08 eV per atom and volumes by 2% on average. Its competing phases and elements may have used any of our builds. Put on one zero, their energies agreed within 0.13 meV per atom in nine of ten, but about one magnetic run in fifty ended in another state."}, "notes": ["A learned potential took the relaxation's first steps, and DFT finished it. No distortion of lower symmetry was looked for, except any that an order of spins or orbitals brings, so the crystal may be unstable against one.", "The values with spin–orbit coupling rest on a further run, with no atom moved and the spins started along c. All the others leave it out.", "The hull is built from a list of measured and predicted phases of these elements, in the same method. Most of those were relaxed by a learned potential and then loosely by DFT, which in a few left the potential's cell as it was.", "In our tests the cohesive energies of 22 transition metals missed by 0.4 eV per atom on average, and a compound carries its elements' errors in proportion.", "The states at the Fermi level are averaged over about 0.1 eV.", "The formation energy is relative to ferromagnetic fcc Ni, fcc Pt and fcc Cu.", "Our list of phases has no other structure of this formula, so none was compared.", "r²SCAN can give a metal moments that are too large, or that the real one lacks, and can choose the wrong order."], "caution": "Some of these results are doubtful; see the notes after them.", "values": {"formation_energy_eV_per_atom": -0.092, "energy_above_hull_meV_per_atom": 44, "cohesive_energy_eV_per_atom": 4.83, "band_gap_eV": 0.0, "states_at_fermi_level_per_eV_per_atom": 0.55, "unenhanced_sommerfeld_coefficient_mJ_per_K2_per_mol_of_atoms": 1.3, "density_g_per_cm3": 14.01, "volume_Å3_per_atom": 12.54, "magnetic_order": "ferromagnetic", "kind_of_order_is_decided_in_this_method": false, "net_moment_μB_per_formula_unit": 0.96, "formation_energy_with_spin_orbit_eV_per_atom": -0.084, "band_gap_with_spin_orbit_eV": 0.0, "states_at_fermi_level_with_spin_orbit_per_eV_per_atom": 0.59, "dimensions_of_bonding": 3, "is_polar": false, "nearest_neighbours_Å": {"Ni–Ni": 2.42, "Cu–Cu": 2.49, "Ni–Pt": 2.61}, "neighbours": {"Ni": "8 Ni (4 at 2.42 and 4 at 2.71 Å) and 4 Pt at 2.61 Å [cuboctahedron]", "Pt": "4 Ni at 2.61 Å, 4 Cu at 2.64 Å and 4 Pt at 2.71 Å [cuboctahedron]", "Cu": "8 Cu (4 at 2.49 and 4 at 2.71 Å) and 4 Pt at 2.64 Å [cuboctahedron]"}, "shortest_distances_of_other_pairs_Å": {"Ni–Cu": 3.58}, "lowest_mixture_of_other_formulas": [{"formula": "Ni3Pt", "space_group": "Pm-3m", "share_of_atoms": 0.444, "formation_energy_eV_per_atom": -0.09, "structure_is_from": "the Materials Project"}, {"formula": "PtCu", "space_group": "R-3m", "share_of_atoms": 0.333, "formation_energy_eV_per_atom": -0.184, "structure_is_from": "the Materials Project"}, {"formula": "PtCu3", "space_group": "Pm-3m", "share_of_atoms": 0.222, "formation_energy_eV_per_atom": -0.158, "structure_is_from": "the Materials Project"}], "energy_above_that_mixture_meV_per_atom": 44}, "structure": {"origin_choice": 2, "cell": {"a": 2.712, "c": 10.23}, "sites": [["Ni", "2c", 0.25, 0.25, 0.0725], ["Pt", "2c", 0.25, 0.25, 0.7548], ["Cu", "2c", 0.25, 0.25, 0.4223]], "relaxed_in": "r²SCAN", "before_relaxation": {"source": "a calculated one from the Alexandria database", "space_group": "P4/nmm", "origin_choice": 2, "cell": {"a": 2.701, "c": 10.657}, "sites": [["Ni", "2c", 0.25, 0.25, 0.0735], ["Pt", "2c", 0.25, 0.25, 0.7556], ["Cu", "2c", 0.25, 0.25, 0.4208]]}}, "notes_on_the_results": {"notes": ["The magnetic order is undecided, since the lowest states are too close to rank with confidence."]}, "run_times": {"relaxation_and_ground_state": ["The learned potential PET-OMat, first guess at the structure, which DFT may not use (6 atoms): 19 s on 4 vCPUs (AMD EPYC).", "r²SCAN single point, 9 runs: from 8 s (6 atoms, 600 k-points, light settings) to 39 s (12 atoms, 288 k-points, spin-polarised, light settings) on 4 vCPUs (AMD EPYC), summing to 3.2 min.", "r²SCAN single point, 5 runs (spin-polarised): from 11 s (12 atoms, 300 k-points, light settings) to 37 s (24 atoms, 144 k-points, light settings) on 16 vCPUs (AMD EPYC), summing to 1.9 min.", "r²SCAN relaxation (6 atoms, 484 k-points, spin-polarised, 6 steps): 13 s on 16 vCPUs (AMD EPYC).", "r²SCAN single point with band energies (6 atoms, 1,296 k-points, bands at 275 k-points, spin-polarised): 19 s on 16 vCPUs (AMD EPYC).", "r²SCAN single point with density of states (6 atoms, 363 k-points, 2,904-point k-mesh for the density of states, spin-polarised): 13 s on 16 vCPUs (AMD EPYC).", "r²SCAN+SOC single point with density of states (6 atoms, 363 k-points, 2,904-point k-mesh for the density of states): 30 s on 16 vCPUs (AMD EPYC).", "Together these used 64 vCPU-minutes."]}}